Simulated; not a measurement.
{"formula": "Cs2TlAgBr4", "space_group": "Cmcm", "property": "Bader charges", "method": {"name": "r²SCAN+rVV10, with Bader's analysis of the density", "program": "our DFT code", "known_error": "In our tests on over 100 crystals, our DFT code's and VASP's mean charges of an element differed by 0.01 e in the median, and by about 0.3 e at most, in perchlorates, where our DFT code's match a calculation with all the electrons."}, "notes": ["Sites are numbered by element in the order of the structure's list, and are given only where an element's atoms differ by 0.05 e or more.", "A Bader charge is not an oxidation state: in a salt it's usually smaller, and in an alloy it also counts how the atoms share the space.", "Our own script averages the atoms' charges, and gives any maximum of the density on a bond between two like atoms of a non-metal or metalloid to those atoms.", "The values leave out spin–orbit coupling.", "The remaining notes are on the crystal's structure and ground state.", "r²SCAN+rVV10 puts Cu's and Ag's filled d levels too high, so such a compound's gap is typically 1 to 2 eV too narrow, and can close.", "With spin–orbit coupling a gap in r²SCAN+rVV10 is usually too narrow, so it needn't be nearer the real one than the gap without."], "caution": "The crystal's structure or ground state is in some doubt; see the notes after the results.", "structure": {"cell": {"a": 5.136, "b": 10.931, "c": 21.017}, "sites": [["Cs", "8f", 0, 0.3289, 0.0747], ["Tl", "4c", 0, 0.0579, 0.25], ["Ag", "4c", 0, 0.7543, 0.25], ["Br", "4a", 0, 0, 0], ["Br", "4c", 0, 0.353, 0.25], ["Br", "8f", 0, 0.3628, 0.6409]], "relaxed_in": "r²SCAN+rVV10", "starting_structure": "a calculated one from the Alexandria database"}, "values": {"mean_charges_e": {"Cs": 0.84, "Tl": 0.67, "Ag": 0.42, "Br": -0.69}, "charges_of_unlike_sites_e": {"Br1": -0.83, "Br2": -0.61, "Br3": -0.66}, "mean_basin_volumes_Å3": {"Cs": 39.2, "Tl": 32.1, "Ag": 21.4, "Br": 39.9}}, "ground_state": {"method": "r²SCAN+rVV10", "program": "our DFT code", "energy_above_hull_meV_per_atom": 60, "magnetic_order": "none"}, "notes_on_the_results": {"notes": ["The remaining notes are on the crystal's structure and ground state.", "The crystal's relaxation moved far from the starting structure."]}, "run_times": {"this_property": ["Our DFT code, r²SCAN+rVV10 single point with Bader charges (16 atoms, 96 k-points): 25 s on 16 vCPUs (Intel Xeon)."]}}